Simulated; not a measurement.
{"formula": "Nb2VIr9", "space_group": "P4/mmm", "property": "Bader charges", "method": {"name": "r²SCAN, with Bader's analysis of the density", "program": "our DFT code", "known_error": "In our tests on over 100 crystals, our DFT code's and VASP's mean charges of an element differed by 0.01 e in the median, and by about 0.3 e at most, in perchlorates, where our DFT code's match a calculation with all the electrons."}, "notes": ["Sites are numbered by element in the order of the structure's list, and are given only where an element's atoms differ by 0.05 e or more.", "A Bader charge is not an oxidation state: in a salt it's usually smaller, and in an alloy it also counts how the atoms share the space.", "Our own script averages the atoms' charges, and gives any maximum of the density on a bond between two like atoms of a non-metal or metalloid to those atoms.", "Electrons between the atoms, as in an electride, count as an atom's unless the density has a maximum there.", "The values leave out spin–orbit coupling."], "values": {"mean_charges_e": {"Nb": 1.67, "V": 1.42, "Ir": -0.53}, "charges_of_unlike_sites_e": {"Ir1": -0.45, "Ir2": -0.55, "Ir3": -0.57, "Ir4": -0.52}, "mean_basin_volumes_Å3": {"Nb": 10.9, "V": 8.6, "Ir": 15.9}}, "structure": {"cell": {"a": 3.87, "c": 11.611}, "sites": [["Nb", "2g", 0, 0, 0.3309], ["V", "1a", 0, 0, 0], ["Ir", "1c", 0.5, 0.5, 0], ["Ir", "2e", 0, 0.5, 0.5], ["Ir", "2h", 0.5, 0.5, 0.3315], ["Ir", "4i", 0, 0.5, 0.1612]], "relaxed_in": "r²SCAN", "starting_structure": "a calculated one from the Alexandria database"}, "ground_state": {"method": "r²SCAN", "program": "our DFT code", "energy_above_hull_meV_per_atom": 20, "magnetic_order": "none"}, "run_times": {"this_property": ["Our DFT code, r²SCAN single point with Bader charges (12 atoms, 486 k-points): 33 s on 4 vCPUs (AMD EPYC)."]}}